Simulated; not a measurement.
{"material": "amorphous Si₆₃N₂₆H₁₁ at 2.630 g/cm³", "family": "covalent amorphous films", "design": {"base": "Si", "second": "N", "second_percent": 26, "third": "H", "third_percent": 11, "fourth": null, "fourth_percent": 0, "packing": 104}, "nominal_atomic_percent": {"H": 11.0, "N": 26.0, "Si": 63.0}, "method": "One cell of this glass, which learned potentials quenched from the melt and DFT then relaxed. One cell's values scatter about the glass's. Springs hindered gas molecules from forming while it was hot, and where there is Si they also hinder any O from bonding to C or H. The density is an input. So fast a quench leaves far more dangling bonds than a real film has, and the composition may really crystallise or unmix. VASP then calculated the cells in r²SCAN+rVV10 at one k-point, without spin. A cell counts as relaxed if no force is over 0.15 eV/Å. A learned potential proposes how the ions follow a strain or a field, and directions in which it slides are pinned. That can leave one cell's modulus a fifth too high. The moduli are Voigt's averages, an upper bound. Neighbours are counted within 0.4 Å of the sum of their covalent radii but not across four-membered rings, and their means are over the atoms other than hydrogen. The mean bond length averages each kind of bond's median, and leaves out bonds to hydrogen. The formation energy is from the elements' crystals and molecules, whose runs had their own cutoff and k-meshes, with no correction. The electrons' responses are plain r²SCAN's. The spectrum is of independent electrons on a finer mesh, with the empty bands raised by HSE06's shift. The index is at 633 nm, from ε∞ in a finite field, with that spectrum's dispersion. A defect's absorption can pull a cell's index below √ε∞.", "check_against_measurements": {"summary": "Against measurements on deposited films, at their measured densities, this method's mean error, and its root-mean-square error in a change, were: Young's modulus 15% high and 31% (9 cases, and 4 with no value); index 31% high and 76% (10 cases, and 7 with no value); dielectric constant κ 4% low and 23% (13 cases, and 1 with no value). Over amorphous materials of all sorts, they were 1% high and 2% for 50 bond lengths, and 1% high and 13% for 53 coordination numbers. The index did no better than predicting no change. No formation energy or thermal conductivity was compared.", "properties": {"Young's modulus": {"bar": "missed, with an error in a change of 31%, against a bar of 22% and 143% for predicting no change", "least_change_taken_as_resolved": "37%"}, "dielectric constant κ": {"bar": "missed, with an error in a change of 23%, against a bar of 15% and 40% for predicting no change", "least_change_taken_as_resolved": "27%"}, "mean bond length": {"bar": "missed, with an error in a change of 2.7% among films, against a bar of 2% and 22% for predicting no change", "least_change_taken_as_resolved": "4%"}, "mean coordination number": {"bar": "missed, with an error in a change of 13% (15% among films), against a bar of 10% and 69% for predicting no change", "least_change_taken_as_resolved": "17%"}}, "failed": {"refractive index": "an error in a change of 76%, against a bar of 3.5% and 18% for predicting no change"}}, "atoms_in_the_cell": {"H": 12, "N": 28, "Si": 68}, "density_g_per_cm3": 2.63, "youngs_modulus_gpa": 149.934, "mean_coordination": 3.771, "mean_bond_length_angstrom": 2.047, "formation_energy_ev_per_atom": -0.286, "pressure_gpa": 3.674, "bulk_modulus_gpa": 106.048, "shear_modulus_gpa": 59.292, "hse06_gap_between_levels_at_gamma_ev": 0.516, "failures": ["It gave no response to a field. The electrons didn't reach self-consistency."], "structure_from_the_learned_potential": {"cubic_cell_side_angstrom": 11.347, "positions_angstrom": {"H": [[6.171, 10.748, 8.469], [4.301, 4.383, 10.641], [6.001, 4.129, 7.303], [2.279, 5.794, 8.481], [9.199, 10.88, 8.753], [10.321, 2.639, 1.717], [7.176, 9.078, 8.83], [6.876, 0.091, 6.203], [7.917, 9.256, 6.146], [0.176, 0.697, 10.062], [8.931, 5.541, 9.02], [11.138, 11.183, 6.597]], "N": [[8.94, 3.977, 6.894], [1.458, 3.021, 9.392], [10.078, 2.266, 8.54], [6.429, 1.551, 10.843], [10.043, 9.442, 10.747], [7.652, 0.722, 1.877], [0.668, 7.48, 7.358], [10.306, 3.974, 10.735], [8.823, 9.329, 1.903], [4.371, 2.766, 8.578], [4.819, 10.913, 0.652], [10.422, 0.153, 2.198], [0.317, 9.973, 8.588], [3.354, 1.795, 11.059], [7.208, 2.09, 8.134], [2.251, 9.77, 6.819], [7.443, 10.308, 11.121], [9.787, 6.229, 6.514], [10.369, 8.917, 5.566], [8.582, 10.817, 4.239], [9.055, 1.377, 6.037], [9.337, 1.267, 11.134], [6.723, 1.703, 4.25], [9.498, 8.348, 8.172], [11.344, 4.779, 8.383], [5.244, 2.349, 1.801], [2.374, 0.654, 8.623], [2.511, 8.392, 9.305]], "Si": [[0.309, 2.918, 8.082], [10.905, 6.698, 3.197], [7.892, 7.81, 8.56], [7.739, 6.942, 10.745], [0.58, 4.359, 10.116], [1.463, 8.838, 8.009], [7.748, 0.654, 5.17], [7.04, 2.806, 9.766], [9.315, 5.196, 0.244], [5.966, 9.638, 0.415], [2.088, 11.322, 2.316], [5.713, 10.075, 4.088], [8.813, 7.96, 3.024], [1.165, 5.844, 7.516], [5.397, 7.483, 10.871], [9.705, 5.153, 7.854], [8.145, 4.261, 2.088], [3.697, 5.417, 5.845], [1.917, 1.763, 0.853], [0.163, 9.985, 2.242], [1.195, 11.127, 9.554], [5.999, 8.475, 2.431], [9.374, 2.654, 10.102], [8.78, 9.237, 4.955], [0.046, 8.769, 0.266], [8.573, 9.058, 0.186], [10.696, 0.89, 5.675], [5.095, 4.239, 9.377], [5.415, 8.772, 5.941], [3.751, 7.871, 2.468], [6.828, 2.104, 2.559], [0.494, 3.156, 3.619], [2.087, 9.339, 10.73], [3.244, 1.263, 5.514], [10.395, 7.779, 6.838], [4.912, 1.313, 0.38], [8.984, 5.015, 5.504], [6.936, 5.739, 4.861], [7.747, 0.624, 0.133], [2.068, 3.796, 2.014], [6.557, 6.965, 6.807], [3.485, 10.86, 4.056], [9.996, 4.537, 3.547], [7.166, 6.42, 2.658], [1.536, 4.77, 5.541], [3.179, 11.177, 7.318], [2.968, 2.091, 9.387], [0.192, 8.735, 4.264], [11.128, 6.588, 0.923], [1.766, 5.513, 0.392], [8.756, 10.938, 2.56], [0.138, 0.869, 3.548], [10.049, 9.72, 9.047], [1.856, 5.975, 3.576], [5.327, 2.273, 5.191], [2.253, 9.256, 5.171], [4.189, 8.045, 8.959], [1.173, 2.446, 5.916], [3.651, 7.515, 4.792], [5.718, 2.654, 7.408], [5.039, 9.978, 7.897], [8.755, 2.363, 7.389], [4.428, 3.906, 2.199], [5.111, 4.385, 4.391], [10.69, 1.428, 0.923], [4.063, 6.088, 0.969], [4.724, 6.041, 7.875], [3.441, 9.888, 1.135]]}}, "structure_relaxed_by_dft": {"cubic_cell_side_angstrom": 11.347, "positions_angstrom": {"H": [[6.238, 10.745, 8.417], [4.329, 4.375, 10.616], [5.993, 4.117, 7.341], [2.307, 5.825, 8.625], [9.194, 10.898, 8.726], [9.804, 2.599, 1.818], [7.161, 9.057, 8.799], [6.848, 0.078, 6.25], [7.939, 9.251, 6.169], [0.242, 0.683, 10.171], [8.964, 5.556, 9.054], [10.959, 11.164, 6.595]], "N": [[8.957, 3.984, 6.921], [1.449, 2.971, 9.453], [10.073, 2.264, 8.549], [6.446, 1.561, 10.862], [10.054, 9.418, 10.711], [7.658, 0.715, 1.888], [0.693, 7.475, 7.383], [10.319, 3.923, 10.778], [8.849, 9.315, 1.919], [4.352, 2.766, 8.548], [4.854, 10.898, 0.625], [10.418, 0.129, 2.203], [0.335, 9.986, 8.593], [3.364, 1.774, 11.057], [7.196, 2.114, 8.153], [2.264, 9.794, 6.798], [7.476, 10.302, 11.112], [9.825, 6.206, 6.522], [10.395, 8.877, 5.538], [8.61, 10.834, 4.269], [8.989, 1.413, 6.034], [9.357, 1.246, 11.145], [6.67, 1.679, 4.245], [9.517, 8.358, 8.14], [0.027, 4.781, 8.443], [5.229, 2.35, 1.806], [2.381, 0.644, 8.625], [2.547, 8.425, 9.264]], "Si": [[0.342, 2.858, 8.092], [10.836, 6.654, 3.161], [7.922, 7.807, 8.541], [7.765, 6.954, 10.735], [0.593, 4.317, 10.156], [1.474, 8.858, 7.985], [7.703, 0.642, 5.195], [7.037, 2.816, 9.783], [9.342, 5.181, 0.247], [5.998, 9.618, 0.388], [2.083, 11.288, 2.267], [5.693, 10.045, 4.074], [8.811, 7.95, 3.053], [1.227, 5.847, 7.602], [5.414, 7.497, 10.821], [9.739, 5.149, 7.886], [8.176, 4.188, 2.093], [3.756, 5.485, 5.83], [1.892, 1.792, 0.849], [0.166, 9.982, 2.185], [1.222, 11.118, 9.58], [6.024, 8.48, 2.411], [9.388, 2.617, 10.109], [8.802, 9.251, 4.975], [0.067, 8.762, 0.232], [8.602, 9.064, 0.195], [10.625, 0.912, 5.665], [5.093, 4.226, 9.335], [5.4, 8.776, 5.919], [3.785, 7.907, 2.387], [6.822, 2.102, 2.557], [0.454, 3.059, 3.444], [2.121, 9.322, 10.708], [3.19, 1.317, 5.518], [10.431, 7.757, 6.828], [4.913, 1.298, 0.383], [9.039, 4.99, 5.512], [6.994, 5.745, 4.866], [7.764, 0.617, 0.14], [2.065, 3.814, 2.006], [6.593, 6.991, 6.784], [3.498, 10.944, 4.021], [10.005, 4.462, 3.537], [7.175, 6.406, 2.649], [1.609, 4.749, 5.672], [3.193, 11.199, 7.303], [2.971, 2.081, 9.394], [0.216, 8.745, 4.225], [11.136, 6.588, 0.885], [1.772, 5.503, 0.399], [8.764, 10.932, 2.581], [0.148, 0.832, 3.605], [10.058, 9.739, 9.017], [1.67, 6.069, 3.788], [5.292, 2.296, 5.175], [2.253, 9.332, 5.136], [4.22, 8.079, 8.915], [1.1, 2.472, 5.831], [3.547, 7.529, 4.686], [5.707, 2.633, 7.396], [5.074, 10.01, 7.858], [8.746, 2.372, 7.404], [4.424, 3.927, 2.185], [5.158, 4.42, 4.383], [10.599, 1.545, 1.072], [4.069, 6.108, 0.903], [4.767, 6.08, 7.867], [3.455, 9.891, 1.087]]}}, "run_times": ["melt and quenches on learned NEPs in LAMMPS, and an anneal on PET-MAD-S 1.6, 6 runs (108 atoms): 5,626 to 7,739 s each on 4 vCPUs (AMD EPYC).", "r²SCAN+rVV10 relaxation in VASP, 6 runs (108 atoms): 487 to 1,054 s each on 16 vCPUs (AMD EPYC).", "r²SCAN response to a field in VASP, with no result: 7,398 s on 16 vCPUs (AMD EPYC).", "r²SCAN+rVV10 elastic constants in VASP, 6 runs (108 atoms): 558 to 1,453 s each on 16 vCPUs (AMD EPYC, Intel Xeon).", "HSE06 levels in VASP, 4 runs (108 atoms): 121 to 207 s each on 16 vCPUs (AMD EPYC).", "r²SCAN optical spectrum in VASP, 4 runs (108 atoms): 276 to 658 s each on 16 vCPUs (AMD EPYC).", "r²SCAN response to a field in VASP, 3 runs (108 atoms): 1,496 to 2,728 s each on 16 vCPUs (AMD EPYC).", "r²SCAN response to a field in VASP (again, by damped steps, as the Born charges had missed their sum rule) (108 atoms): 5,696 s on 16 vCPUs (AMD EPYC).", "r²SCAN+rVV10 force constants in VASP, 3 runs (108 atoms): 530 to 591 s each on 16 vCPUs (AMD EPYC)."]}